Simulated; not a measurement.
{"formula": "Hf3FeC", "space_group": "Cmcm", "property": "electric field gradients and quadrupole couplings", "method": {"name": "r²SCAN", "program": "dft", "known_error": "In our tests on 74 crystals, none a known magnet or with a U, 83 quadrupole couplings lay typically 10% from the measured ones, but small ones can be far off, and in four salts with nearly degenerate d orbitals Fe's Mössbauer splittings were mostly 1.6 to 3 times too large."}, "notes": ["The gradients are for atoms at rest. Vzz is the tensor's principal value of largest size. A coupling is the size of eQVzz/h, for the isotope's tabulated quadrupole moment Q (Stone, IAEA, INDC(NDS)-0833, 2021). A site's number counts its element's sites in the structure's order.", "Spin–orbit coupling is left out, which can move the gradients at and beside Hf. In our tests it moved some heavy elements' by next to nothing, and Bi's in Bi₂Se₃ by over half.", "The gradients are those of the magnetic state, whose order, uneven filling of the orbitals or slight distortion can give a site a gradient or an asymmetry that the structure's symmetry forbids. Where it makes a site's atoms differ, the largest is given. An NQR line leaves out the hyperfine field of that order, which would split it.", "The remaining notes are on the crystal's structure and ground state.", "r²SCAN puts the magnetic metals Cr, Fe and Co too low in energy beside many of their compounds, so one that has been made can seem unstable, most of all where that element is among its competing phases.", "r²SCAN can give a metal moments that are too large, or that the real one lacks, and can choose the wrong order."], "caution": "Some of these results are doubtful; see the notes after them.", "values": {"sites": {"Hf1": {"Vzz_1e21_V_per_m2": -31.2, "asymmetry": 0.42, "Vzz_axis": "along c", "isotope": "177Hf", "quadrupole_coupling_size_MHz": 2539, "highest_NQR_line_MHz": 534}, "Hf2": {"Vzz_1e21_V_per_m2": 18.4, "asymmetry": 0.21, "Vzz_axis": "at 89° to its shortest bond (to C)", "isotope": "177Hf", "quadrupole_coupling_size_MHz": 1503, "highest_NQR_line_MHz": 321}, "Fe": {"Vzz_1e21_V_per_m2": -3.69, "asymmetry": 0.64}, "C": {"Vzz_1e21_V_per_m2": -0.07, "asymmetry": 0.58}}}, "structure": {"cell": {"a": 3.277, "b": 11.444, "c": 8.752}, "sites": [["Hf", "4c", 0, 0.0588, 0.25], ["Hf", "8f", 0, 0.3686, 0.0574], ["Fe", "4c", 0, 0.7422, 0.25], ["C", "4a", 0, 0, 0]], "relaxed_in": "r²SCAN", "starting_structure": "a calculated one from the Open Quantum Materials Database"}, "ground_state": {"method": "r²SCAN", "program": "dft", "energy_above_hull_meV_per_atom": 112, "magnetic_order": "antiferromagnetic"}, "notes_on_the_results": {"notes": ["At Fe and C, a coarser mesh of k-points may change the gradient by up to a quarter, or by 0.04 × 10²¹ V/m² where it is small."]}, "run_times": {"this_property": ["r²SCAN single point with electric field gradients, 2 runs (10 atoms, spin-polarised): 3.0 min (1,176 k-points) and 7.0 min (2,430 k-points) on 16 vCPUs (Intel Xeon)."]}}